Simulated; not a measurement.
{"material": "Pnnm Ti₂Se(100) on P-6m2 NbN(10-10)", "family": "joints between two conductors", "design": {"substrate": "NbN P-6m2", "film": "Ti2Se", "fit": 1}, "method": "One abrupt interface between two stoichiometric slabs in vacuum, at 0 K, with the film strained to the substrate. Indices are on the axes of each space group's standard setting. Each crystal was relaxed beforehand in r²SCAN+rVV10 in VASP. The learned potential PET-MAD ranked its faces and endings, and with D3 chose the arrangement, and but for magnetic metals and some other magnets set the film's thinning and inner displacements and each slab's far face, which DFT holds as they are. r²SCAN+rVV10 in our DFT code (PAW, 480 eV, dipole correction) relaxed up to 6 Å on each side of the interface, and the same atoms of each slab alone, for up to three pairs of endings. The values are those of the pair with the highest work of separation less the cost of its two cuts, which is the potential's less what the bare slabs gain in DFT.", "check_against_measurements": {"summary": "The works were compared with published values for 30 pairs. The 6 pairs of solid elements, whose values rest on estimated surface energies, were 0.27 J/m² off (root mean square), but the 24 of a metal on a carbide, nitride or boride, mostly measured as liquid drops and then raised by 28% (the median by which the solid metals' calculated surface energies exceed their liquids' measured surface tensions), were 1.3 J/m² too high on average, and their differences hardly beat predicting none (1.15 against 1.26 J/m²). The work functions of 41 faces, nearly all of elements, were 0.31 eV off, and 0.11 eV too low on average. Works between other compounds, and the distance, are unchecked. About a fifth of the library was added after this comparison: most of its magnets, ordered alloys and semimetals, every crystal of over 24 atoms, and those with Pr, Nd or a noble gas.", "properties": {"work of separation": {"bar": "missed, with an error in a change of 1.18 J/m², against a bar of 0.45 and 1.44 for predicting no change", "least_change_taken_as_resolved": "1.45 J/m²"}, "contact potential": {"bar": "missed, with an error in a change of 0.41 eV, against a bar of 0.30 and 0.82 for predicting no change", "least_change_taken_as_resolved": "0.45 eV"}}}, "warnings": ["Only those faces of Ti₂Se that have small cells were tried, so it may have one of lower energy.", "Nothing tests how far the two crystals would react in time, or whether this interface could be grown. Other faces, endings or oxygen contents can give very different values."], "caution": "Some of these results are doubtful; see the notes after them.", "substrate": {"formula": "NbN", "space_group": "P-6m2", "lattice_lengths_A": [2.948, 2.948, 2.873], "face": "(10-10)", "cells_in_the_ending": 1, "outer_planes_before_relaxing": "N, Nb at 0.9 Å, N at 2.6 Å", "on_the_relaxed_bare_face": "each element's outermost atom lies at a depth of 0.0 Å for N and 0.6 Å for Nb", "bare_work_function_eV": 5.58}, "film": {"formula": "Ti2Se", "space_group": "Pnnm", "lattice_lengths_A": [11.706, 14.487, 3.431], "face": "(100)", "cells_in_the_ending": 1, "outer_planes_before_relaxing": "TiSe, Ti at 0.5 Å, Ti₂ at 1.0 Å, TiSe at 1.3 Å", "on_the_relaxed_bare_face": "each element's outermost atom lies at a depth of 0.0 Å for Se and 0.3 Å for Ti", "note": "The lattice lengths are the unstrained crystal's, and the bare levels the strained film's.", "bare_work_function_eV": 3.87}, "fit": "2 cells of Ti₂Se(100) on 11 of NbN(10-10), with [001] along [2-423], in 93.2 Å² and 182 atoms; the film is strained by −1.4% and −4.9% in the plane and +2.5% along its normal", "values": {"work_of_separation_J_per_m2": 3.04, "shortest_distance_across_A": 1.86, "contact_potential_eV": -1.71}, "standard_errors": {}, "definitions": {"work_of_separation_J_per_m2": "The energy to part the interface into two relaxed slabs, with the film still strained.", "shortest_distance_across_A": "The shortest distance between an atom of the substrate and one of the film.", "contact_potential_eV": "The film's work function less the substrate's, on the bare faces that join."}, "search": ["the learned potential PET-MAD, with D3's dispersion, relaxed 30 placings of 3 pairs of endings, and has a work of separation of 3.09 J/m² for this one", "NbN ends, before relaxing and in one cell of its face, in N, Nb at 0.9 Å, N at 2.6 Å", "Ti₂Se ends, before relaxing and in one cell of its face, in TiSe, Ti at 0.5 Å, Ti₂ at 1.0 Å, TiSe at 1.3 Å"], "other_endings": ["in the same DFT with Ti₂Se ending in Se, TiSe at 0.8 Å, Ti at 1.3 Å, Ti₂ at 1.8 Å (the cut goes through a plane of Se₂, and leaves it partly filled, with Se), which ranks 1.47 J/m² behind: contact potential −1.51 eV and work of separation 1.55 J/m², with a bare work function of 4.07 eV for Ti₂Se and Ti–N nearest across (its joined cell's furthest atom, of Ti, moved 2.23 Å; less sure, for a rearranged joined cell and the start of a reaction or of mixing)"], "bonding": "shortest distance across 1.86 Å (Ti–N, the film's atom first); contacts within 1.17 times their covalent radii and 0.7 Å of both atoms' shortest: Ti–N 16.1 per nm² at 1.86–2.34 Å, Ti–Nb 2.1 per nm² at 2.69–2.85 Å, Se–Nb 1.1 per nm² at 3.16 Å", "structure": {"cell_A": [[2.873, 5.896, 0.0], [-11.491, 8.844, 0.0], [0.0, 0.0, 38.4]], "symbols": "Nb N Nb N Nb N Nb N Nb N Nb N Nb N Nb N Nb N Nb N Nb N Nb N Nb N Nb N Nb N Nb N Nb N Nb N Nb N Nb N Nb N Nb N Nb N Nb N Nb N Nb N Nb N Nb N Nb N Nb N Nb N Nb N Nb N Nb N Nb N Nb N Nb N Nb N Nb N Nb N Nb N Nb N Nb N Nb N Nb N Nb N Nb N Nb N Nb N Nb N Nb N Nb N Nb N Nb N Nb N Se Se Ti Se Ti Ti Ti Ti Se Ti Ti Se Ti Ti Ti Ti Se Ti Se Se Ti Se Ti Ti Ti Ti Se Ti Ti Se Ti Ti Ti Ti Se Ti Se Se Ti Se Ti Ti Ti Ti Se Ti Ti Se Ti Ti Ti Ti Se Ti Se Se Ti Se Ti Ti Ti Ti Se Ti Ti Se Ti Ti Ti Ti Se Ti", "substrate_atoms": 110, "positions_from_the_learned_potential_A": [[-8.62, 11.79, 7.34], [-7.18, 10.31, 8.18], [-8.62, 10.32, 9.86], [-7.18, 8.84, 10.72], [-8.62, 11.79, 12.43], [-7.18, 10.32, 13.28], [-8.6, 10.32, 15.0], [-7.18, 8.83, 15.9], [-8.61, 8.85, 17.61], [-7.2, 10.27, 18.4], [-8.62, 14.74, 7.34], [-7.18, 13.26, 8.18], [-8.62, 13.27, 9.86], [-7.18, 11.79, 10.72], [-8.62, 14.74, 12.43], [-7.18, 13.27, 13.28], [-8.59, 13.27, 14.98], [-7.16, 11.79, 15.86], [-8.59, 11.84, 17.55], [-7.14, 13.27, 18.43], [-5.75, 8.84, 7.34], [-4.31, 7.37, 8.18], [-5.75, 7.37, 9.86], [-4.31, 5.9, 10.72], [-5.75, 8.84, 12.43], [-4.31, 7.37, 13.28], [-5.75, 7.37, 15.02], [-4.34, 5.9, 15.85], [-5.75, 5.88, 17.66], [-4.3, 7.35, 18.52], [-5.75, 11.79, 7.34], [-4.31, 10.31, 8.18], [-5.75, 10.32, 9.86], [-4.31, 8.84, 10.72], [-5.75, 11.79, 12.43], [-4.31, 10.32, 13.28], [-5.74, 10.31, 15.03], [-4.32, 8.83, 15.87], [-5.75, 8.82, 17.68], [-4.32, 10.29, 18.38], [-8.62, 8.84, 7.34], [-7.18, 7.37, 8.18], [-8.62, 7.37, 9.86], [-7.18, 5.9, 10.72], [-8.62, 8.84, 12.43], [-7.18, 7.37, 13.28], [-8.6, 7.37, 15.02], [-7.19, 5.89, 15.89], [-5.74, 11.75, 17.65], [-7.18, 7.34, 18.59], [-2.87, 5.89, 7.34], [-1.44, 4.42, 8.18], [-2.87, 4.42, 9.86], [-1.44, 2.95, 10.72], [-2.87, 5.9, 12.43], [-1.44, 4.42, 13.28], [-2.89, 4.42, 14.97], [-1.46, 2.94, 15.77], [-2.89, 2.94, 17.47], [-1.43, 4.32, 18.15], [-2.87, 8.84, 7.34], [-1.44, 7.37, 8.18], [-2.87, 7.37, 9.86], [-1.44, 5.9, 10.72], [-2.87, 8.84, 12.43], [-1.44, 7.37, 13.28], [-2.89, 7.37, 14.98], [-1.46, 5.89, 15.78], [-2.89, 5.85, 17.52], [-1.56, 7.3, 18.19], [-5.75, 5.89, 7.34], [-4.31, 4.42, 8.18], [-2.87, 10.32, 9.86], [-1.44, 8.84, 10.72], [-5.75, 5.9, 12.43], [-4.31, 4.42, 13.28], [-2.89, 10.32, 15.01], [-1.46, 8.84, 15.81], [-2.89, 8.84, 17.58], [-4.33, 4.43, 18.29], [-0.0, 2.95, 7.34], [-10.06, 10.31, 8.18], [-0.0, 1.47, 9.86], [-10.06, 8.84, 10.72], [0.0, 2.95, 12.43], [-10.05, 10.32, 13.28], [0.02, 1.48, 14.95], [-10.01, 8.85, 15.82], [0.03, 0.07, 17.48], [-10.03, 10.38, 18.2], [-0.0, 5.89, 7.34], [1.43, 4.42, 8.18], [-0.0, 4.42, 9.86], [1.43, 2.95, 10.72], [-0.0, 5.9, 12.43], [1.44, 4.42, 13.28], [0.01, 4.43, 14.95], [-10.0, 11.82, 15.79], [0.04, 2.98, 17.44], [1.52, 4.58, 18.38], [-2.87, 2.95, 7.34], [-1.44, 1.47, 8.18], [-0.0, 7.37, 9.86], [1.43, 5.9, 10.72], [-2.87, 2.95, 12.43], [-1.44, 1.47, 13.28], [-0.01, 7.37, 14.96], [1.43, 5.9, 15.79], [-0.02, 5.88, 17.45], [-1.4, 1.57, 18.22], [-6.52, 5.83, 31.06], [-0.6, 1.32, 30.73], [-4.32, 6.6, 30.11], [-6.68, 13.11, 30.39], [-7.14, 7.92, 29.66], [-1.26, 5.19, 29.33], [-10.12, 9.28, 29.06], [1.39, 5.82, 28.91], [-3.7, 4.51, 28.94], [-6.12, 5.63, 28.35], [-8.93, 6.93, 27.72], [-8.4, 13.91, 27.19], [-2.06, 3.77, 27.04], [-3.44, 6.19, 26.97], [-0.79, 1.43, 26.62], [-6.52, 7.62, 26.34], [-5.55, 5.36, 25.78], [-9.43, 8.96, 25.75], [-1.54, 5.35, 25.23], [-8.55, 6.75, 24.92], [-3.8, 4.57, 24.27], [0.2, 0.91, 24.37], [0.62, 6.15, 24.08], [-6.44, 5.84, 23.16], [-7.64, 13.53, 23.2], [-7.71, 8.16, 22.93], [-4.06, 6.51, 22.34], [-1.83, 5.28, 22.73], [-0.31, 1.2, 21.9], [-9.49, 9.0, 21.26], [-5.69, 7.3, 20.3], [-4.47, 4.72, 20.24], [-8.5, 6.91, 20.32], [-1.15, 3.18, 19.96], [-0.92, 5.46, 20.61], [-8.44, 13.65, 19.96], [-5.08, 8.78, 31.06], [0.84, 4.26, 30.73], [-2.88, 9.55, 30.11], [-8.12, 10.17, 30.39], [-5.71, 10.86, 29.66], [-2.7, 2.25, 29.33], [-8.68, 12.23, 29.06], [-0.04, 2.87, 28.91], [-2.27, 7.46, 28.94], [-4.68, 8.58, 28.35], [-7.49, 9.88, 27.72], [-9.84, 10.96, 27.19], [-0.62, 6.72, 27.04], [-2.0, 9.13, 26.97], [0.65, 4.38, 26.62], [-5.09, 10.57, 26.34], [-4.12, 8.31, 25.78], [-7.99, 11.91, 25.75], [-2.97, 2.4, 25.22], [-7.12, 9.69, 24.92], [-2.33, 7.52, 24.22], [1.66, 3.88, 24.34], [-0.79, 3.2, 24.1], [-5.02, 8.73, 23.24], [-9.12, 10.56, 23.25], [-6.22, 11.11, 22.98], [-2.67, 9.47, 22.53], [-2.99, 2.49, 22.68], [0.95, 4.27, 21.93], [-8.04, 11.83, 21.4], [-4.32, 10.17, 20.31], [-2.77, 7.29, 19.99], [-7.08, 9.76, 20.33], [1.12, 6.44, 19.87], [-0.56, 8.42, 20.36], [-10.08, 11.13, 20.0]], "relaxed_positions_A": [[-8.62, 11.79, 7.34], [-7.18, 10.31, 8.18], [-8.62, 10.32, 9.86], [-7.18, 8.84, 10.72], [-8.62, 11.79, 12.43], [-7.18, 10.32, 13.28], [-8.6, 10.3, 14.98], [-7.18, 8.82, 15.88], [-8.62, 8.83, 17.58], [-7.22, 10.25, 18.34], [-8.62, 14.74, 7.34], [-7.18, 13.26, 8.18], [-8.62, 13.27, 9.86], [-7.18, 11.79, 10.72], [-8.62, 14.74, 12.43], [-7.18, 13.27, 13.28], [-8.61, 13.26, 14.96], [-7.17, 11.78, 15.85], [-8.61, 11.78, 17.51], [-7.17, 13.26, 18.44], [-5.75, 8.84, 7.34], [-4.31, 7.37, 8.18], [-5.75, 7.37, 9.86], [-4.31, 5.9, 10.72], [-5.75, 8.84, 12.43], [-4.31, 7.37, 13.28], [-5.75, 7.37, 15.03], [-4.32, 5.91, 15.88], [-5.75, 5.89, 17.64], [-4.29, 7.38, 18.55], [-5.75, 11.79, 7.34], [-4.31, 10.31, 8.18], [-5.75, 10.32, 9.86], [-4.31, 8.84, 10.72], [-5.75, 11.79, 12.43], [-4.31, 10.32, 13.28], [-5.74, 10.31, 15.02], [-4.31, 8.84, 15.88], [-5.74, 8.84, 17.64], [-4.32, 10.31, 18.31], [-8.62, 8.84, 7.34], [-7.18, 7.37, 8.18], [-8.62, 7.37, 9.86], [-7.18, 5.9, 10.72], [-8.62, 8.84, 12.43], [-7.18, 7.37, 13.28], [-8.61, 7.35, 15.01], [-7.18, 5.9, 15.89], [-5.75, 11.74, 17.63], [-7.18, 7.37, 18.6], [-2.87, 5.89, 7.34], [-1.44, 4.42, 8.18], [-2.87, 4.42, 9.86], [-1.44, 2.95, 10.72], [-2.87, 5.9, 12.43], [-1.44, 4.42, 13.28], [-2.89, 4.44, 14.98], [-1.47, 2.96, 15.76], [-2.89, 2.96, 17.52], [-1.36, 4.41, 18.12], [-2.87, 8.84, 7.34], [-1.44, 7.37, 8.18], [-2.87, 7.37, 9.86], [-1.44, 5.9, 10.72], [-2.87, 8.84, 12.43], [-1.44, 7.37, 13.28], [-2.88, 7.38, 15.0], [-1.46, 5.92, 15.8], [-2.87, 5.9, 17.59], [-1.5, 7.39, 18.39], [-5.75, 5.89, 7.34], [-4.31, 4.42, 8.18], [-2.87, 10.32, 9.86], [-1.44, 8.84, 10.72], [-5.75, 5.9, 12.43], [-4.31, 4.42, 13.28], [-2.88, 10.33, 15.01], [-1.44, 8.85, 15.86], [-2.88, 8.87, 17.61], [-4.3, 4.44, 18.3], [-0.0, 2.95, 7.34], [-10.06, 10.31, 8.18], [-0.0, 1.47, 9.86], [-10.06, 8.84, 10.72], [0.0, 2.95, 12.43], [-10.05, 10.32, 13.28], [0.0, 1.47, 14.94], [-10.02, 8.83, 15.81], [0.0, 0.03, 17.45], [-10.05, 10.35, 18.15], [-0.0, 5.89, 7.34], [1.43, 4.42, 8.18], [-0.0, 4.42, 9.86], [1.43, 2.95, 10.72], [0.0, 5.9, 12.43], [1.44, 4.42, 13.28], [-0.0, 4.43, 14.94], [-10.03, 11.79, 15.78], [0.01, 2.94, 17.41], [1.43, 4.38, 18.33], [-2.87, 2.95, 7.34], [-1.44, 1.47, 8.18], [-0.0, 7.37, 9.86], [1.43, 5.9, 10.72], [-2.87, 2.95, 12.43], [-1.44, 1.47, 13.28], [-0.01, 7.38, 14.96], [1.44, 5.88, 15.76], [-0.0, 5.9, 17.43], [-1.46, 1.49, 18.0], [-6.64, 5.81, 31.07], [-0.72, 1.3, 30.74], [-4.44, 6.59, 30.12], [-6.8, 13.1, 30.39], [-7.27, 7.9, 29.67], [-1.39, 5.18, 29.34], [-10.24, 9.27, 29.07], [1.27, 5.8, 28.92], [-3.83, 4.5, 28.94], [-6.24, 5.61, 28.36], [-9.05, 6.92, 27.73], [-8.52, 13.89, 27.2], [-2.18, 3.76, 27.05], [-3.56, 6.17, 26.98], [-0.91, 1.41, 26.63], [-6.65, 7.61, 26.35], [-5.68, 5.35, 25.79], [-9.55, 8.95, 25.75], [-1.71, 5.35, 25.17], [-8.67, 6.74, 24.92], [-3.96, 4.55, 24.22], [0.08, 0.93, 24.31], [0.47, 6.17, 24.02], [-6.55, 5.79, 23.12], [-7.72, 13.53, 23.19], [-7.81, 8.15, 22.93], [-4.15, 6.42, 22.3], [-1.98, 5.01, 22.51], [-0.5, 1.95, 21.94], [-9.62, 9.02, 21.25], [-5.71, 7.28, 20.24], [-4.46, 4.63, 20.24], [-8.6, 6.98, 20.24], [-0.27, 4.42, 19.79], [-0.31, 6.27, 21.45], [-8.64, 13.63, 19.88], [-5.2, 8.76, 31.07], [0.72, 4.25, 30.74], [-3.01, 9.54, 30.12], [-8.24, 10.15, 30.39], [-5.83, 10.85, 29.67], [-2.82, 2.23, 29.34], [-8.8, 12.22, 29.07], [-0.16, 2.85, 28.92], [-2.39, 7.44, 28.94], [-4.81, 8.56, 28.36], [-7.61, 9.87, 27.73], [-9.96, 10.94, 27.2], [-0.74, 6.71, 27.05], [-2.12, 9.12, 26.98], [0.52, 4.36, 26.63], [-5.21, 10.55, 26.35], [-4.24, 8.3, 25.79], [-8.12, 11.9, 25.75], [-3.14, 2.38, 25.21], [-7.23, 9.68, 24.93], [-2.53, 7.5, 24.2], [1.55, 3.91, 24.39], [-0.91, 3.19, 24.18], [-5.12, 8.67, 23.18], [-9.17, 10.59, 23.21], [-6.32, 11.07, 23.0], [-2.79, 9.39, 22.37], [-3.37, 2.48, 22.65], [1.17, 4.22, 21.98], [-8.0, 11.82, 21.31], [-4.37, 10.21, 20.24], [-2.74, 7.4, 20.08], [-7.14, 9.65, 20.26], [1.31, 7.02, 19.82], [0.53, 9.28, 20.61], [-10.1, 11.11, 19.95]], "largest_force_eV_per_A": 0.016}, "notes_on_the_results": {"warnings": ["The joined cell has rearranged, moving an atom of Se in Ti₂Se by 2.7 Å, and another search could end elsewhere."]}, "run_times": ["structure search with the learned potential PET-MAD and D3 (182 atoms): 278 s on 16 vCPUs (Intel Xeon).", "r²SCAN+rVV10 relaxation of a slab in our DFT code, 6 runs (72 to 182 atoms): 169 to 3,618 s each on 16 vCPUs (Intel Xeon).", "r²SCAN+rVV10 single point of a slab in our DFT code, 5 runs (72 to 182 atoms): 87 to 756 s each on 16 vCPUs (Intel Xeon)."]}